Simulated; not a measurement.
{"formula": "InGaN2", "space_group": "Pmc2_1", "property": "second-order optical susceptibility", "method": {"name": "r²SCAN perturbation theory to third order, for the electrons at low frequency with the ions held", "program": "The DFT code, with our own scripts for the figures over directions", "known_error": "In our tests on CdTe, ZnGeP₂, GaAs and ZnO, whose gaps in r²SCAN are under 1.5 eV, the largest entries were 1.2, 1.2, 1.35 and 3.2 times those measured with infrared light (ZnO's by Zu et al., arXiv:2304.14532), and a smaller entry was far rougher."}, "notes": ["The response has local fields but no excitons, and keeps r²SCAN's own gap, which is about 0.8 eV on its k-mesh, though a mesh can miss the band edges.", "d is half of χ⁽²⁾, in Voigt's notation with x, y and z along a, b and c. Symmetry, and Kleinman's at low frequency, gives the entries that aren't listed, and all change sign in the inverted crystal.", "A powder's d is Kurtz and Perry's root mean square over orientations, which ignores phase matching. The largest d is a size, without its sign."], "values": {"powder_d_pm_per_V": 7.23, "largest_d_with_pump_and_harmonic_polarised_alike_pm_per_V": 13.0, "light_polarised_for_that_d": "at θ = 54° from z and φ = 0° from x", "d_pm_per_V": {"d31": -10.9, "d33": -1.87, "d32": 0.91}, "refractive_indices_for_light_polarised": {"along a": 2.581, "along b": 2.589, "along c": 2.605}, "miller_ratio_pm_per_V": 0.039}, "structure": {"cell": {"a": 3.344, "b": 5.855, "c": 5.452}, "sites": [["In", "2a", 0, 0.1736, 0], ["Ga", "2b", 0.5, 0.3394, 0.499], ["N", "2a", 0, 0.1838, 0.6014], ["N", "2b", 0.5, 0.3573, 0.1423]], "relaxed_in": "r²SCAN", "starting_structure": "an ordered model of a disordered alloy, made by putting other elements into a structure from the Materials Project or the Crystallography Open Database and relaxing it with the learned potential PET-OMat"}, "ground_state": {"method": "r²SCAN", "program": "dft", "energy_above_hull_meV_per_atom": 33, "magnetic_order": "none"}, "notes_on_the_results": {"notes": ["Miller's ratio is the powder's d over the cube of the mean linear susceptibility. The run bounds its own numerical error at 0.03 pm/V in an entry of d.", "The remaining notes are on the crystal's structure and ground state.", "At its size, the gap in r²SCAN is typically 20 to 40% too narrow, by our tests, and can be under half the real one."]}, "run_times": {"this_property": ["r²SCAN DFPT Raman tensors and χ⁽²⁾ with their ground state (8 atoms, 140 k-points, 672-point k-mesh for the density and further k-points of its own for the field's response): 2.4 min on 16 vCPUs (AMD EPYC)."]}}